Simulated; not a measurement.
{"formula": "Mg2Ge", "space_group": "Fm-3m", "property": "the elastic constants, and the bulk, shear and Young's moduli", "method": {"name": "small strains, starting from the crystal as relaxed in optB88-vdW", "program": "VASP 6.6.1", "run_in": "optB88-vdW", "as_run": ["VASP strained the relaxed crystal, in optB88-vdW."], "in_general": "The cell is strained slightly along each independent direction, its atoms are relaxed, and the elastic constants are read from the stresses, in the ground state's own method and magnetic order. The moduli are Hill's means for a dense polycrystal at 0 K. They say how a perfect crystal gives at first, and nothing of when it yields or breaks. Our DFT code, VASP or ABINIT gives the forces and stresses, and our own scripts fit the constants to them. Outside our DFT code they also relax the atoms, and they correct VASP's stress for its cutoff."}, "notes": ["VASP strained the relaxed crystal, in optB88-vdW."], "structure": {"cell": {"a": 6.388}, "sites": [["Mg", "8c", 0.25, 0.25, 0.25], ["Ge", "4a", 0, 0, 0]], "relaxed_in": "optB88-vdW", "starting_structure": "a measured one from the Crystallography Open Database"}, "values": {"bulk_modulus_in_GPa": 51, "shear_modulus_in_GPa": 44, "Young's_modulus_in_GPa": 103}, "notes_on_the_results": {"notes": ["Elastic constants in GPa (atoms relaxed under strains of about 1%): C₁₁ = 112, C₁₂ = 21.3, C₄₄ = 43.8.", "A polycrystal, by Hill's mean: bulk modulus 51.5 GPa, shear modulus 44.3 GPa, Young's modulus 103 GPa, Poisson's ratio 0.17."]}, "run_times": {"this_calculation": ["The learned potential PET-OMat, finite-difference Hessian to precondition DFT's relaxation, 2 runs (3 atoms): 8 s each on 4 vCPUs (AMD EPYC).", "VASP, optB88-vdW relaxation in a fixed cell for the elastic constants, 2 runs (3 atoms, 16×16×16 k-mesh, 2 steps): 2.6 to 3.4 min each on 16 vCPUs (AMD EPYC).", "Together these used 98 vCPU-minutes."]}}